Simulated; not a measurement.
{"series": "Ions by the loss of X from ZrX2, in the gas", "what_changes": "the ligand X", "about": "These values are gathered from the members' own records, and the series may have further members that aren't given here. A pair of members is compared in the methods that have both. The methods disagree on it if two put it in opposite orders, each by more than any stated margin, and it's otherwise too close to tell if one is within that margin. Signs are counted likewise. A percentage is null where the mean size is within the margin. Agreement between methods doesn't show that they're right.", "quantities": [{"quantity": "the threshold at 0 K of dissociative attachment, with the electron on what is lost, in eV", "methods_and_checks": ["A threshold is the least energy that an electron has to bring for the parts at rest, with no barrier or resonance calculated, and a negative one means that the step gives out energy. Single points in PySCF, in a triple-zeta basis with diffuse functions (quadruple zeta for CCSD(T)), on ωB97X-D3(BJ) structures, with a shared spin–orbit shift and, unless the value is vertical, zero-point energy. A member may never have been made. Each ion has the lowest form that any start reached. Other isomers weren't searched for, and may lie lower. Thresholds of attachment aren't checked against measurements."], "members": [{"member": "e⁻ + ZrCp2 → ZrCp + Cp⁻ (X = Cp)", "note": "The doublet of ZrCp lies too close to its quartet to be sure of its spin.", "ωB97M-V": 3.14, "PBE0-D3(BJ)": 2.99, "r²SCAN-D4": 2.92, "B2GP-PLYP-D3(BJ)": 3.27}, {"member": "e⁻ + Zr(MeCp)2 → Zr(MeCp) + MeCp⁻ (X = MeCp, methylcyclopentadienyl)", "note": "The methods disagree on the spin of Zr(MeCp): the doublet is lower in B2GP-PLYP-D3(BJ), by up to 0.07 eV. The relaxed Zr(MeCp) is taken as the quartet in every method. In B2GP-PLYP-D3(BJ), Zr(MeCp) slid away from the electronic state that it started in.", "ωB97M-V": 3.28, "PBE0-D3(BJ)": 3.11, "r²SCAN-D4": 3.0, "B2GP-PLYP-D3(BJ)": 3.52}, {"member": "e⁻ + ZrH2 → ZrH + H⁻ (X = H)", "note": "The doublet of ZrH lies too close to its quartet to be sure of its spin.", "ωB97M-V": 2.29, "PBE0-D3(BJ)": 2.28, "r²SCAN-D4": 2.19, "B2GP-PLYP-D3(BJ)": 2.48, "CCSD(T)": 2.35}, {"member": "e⁻ + ZrMe2 → ZrMe + CH3⁻ (X = Me)", "note": "The methods disagree on the spin of ZrMe: the quartet is lower in PBE0-D3(BJ) and r²SCAN-D4, by up to 0.15 eV. The relaxed ZrMe is taken as the doublet in every method. The singlet of ZrMe2 lies too close to its triplet to be sure of its spin. Its own record has more doubts.", "ωB97M-V": 2.87, "PBE0-D3(BJ)": 3.14, "r²SCAN-D4": 3.07, "B2GP-PLYP-D3(BJ)": 3.02, "CCSD(T)": 2.79}, {"member": "e⁻ + ZrCl2 → ZrCl + Cl⁻ (X = Cl)", "note": "The doublet of ZrCl lies too close to its quartet to be sure of its spin.", "ωB97M-V": 1.77, "PBE0-D3(BJ)": 1.74, "r²SCAN-D4": 1.72, "B2GP-PLYP-D3(BJ)": 1.94, "CCSD(T)": 1.92}, {"member": "e⁻ + ZrBr2 → ZrBr + Br⁻ (X = Br)", "note": "The doublet of ZrBr lies too close to its quartet to be sure of its spin.", "ωB97M-V": 1.38, "PBE0-D3(BJ)": 1.35, "r²SCAN-D4": 1.32, "B2GP-PLYP-D3(BJ)": 1.57, "CCSD(T)": 1.52}, {"member": "e⁻ + ZrI2 → ZrI + I⁻ (X = I)", "note": "The doublet of ZrI lies too close to its quartet to be sure of its spin.", "ωB97M-V": 0.87, "PBE0-D3(BJ)": 0.87, "r²SCAN-D4": 0.8, "B2GP-PLYP-D3(BJ)": 1.13, "CCSD(T)": 1.02}, {"member": "e⁻ + Zr(NH2)2 → Zr(NH2) + NH2⁻ (X = NH2, amido)", "note": "The methods disagree on the spin of Zr(NH2)2: the triplet is lower in PBE0-D3(BJ) and r²SCAN-D4, by up to 0.05 eV. The relaxed Zr(NH2)2 is taken as the singlet in every method. The methods disagree on the spin of Zr(NH2): the quartet is lower in PBE0-D3(BJ) and r²SCAN-D4, by up to 0.06 eV. The relaxed Zr(NH2) is taken as the doublet in every method. Its own record has more doubts.", "ωB97M-V": 3.57, "PBE0-D3(BJ)": 3.78, "r²SCAN-D4": 3.74, "B2GP-PLYP-D3(BJ)": 3.62, "CCSD(T)": 3.47}, {"member": "e⁻ + Zr(NMe2)2 → Zr(NMe2) + NMe2⁻ (X = NMe2, dimethylamido)", "note": "The methods disagree on the spin of Zr(NMe2)2: the triplet is lower in r²SCAN-D4, by up to 0.03 eV. The relaxed Zr(NMe2)2 is taken as the singlet in every method. The methods disagree on the spin of Zr(NMe2): the quartet is lower in r²SCAN-D4, by up to 0.06 eV. The relaxed Zr(NMe2) is taken as the doublet in every method. Its own record has more doubts.", "ωB97M-V": 3.29, "PBE0-D3(BJ)": 3.47, "r²SCAN-D4": 3.43, "B2GP-PLYP-D3(BJ)": 3.4, "CCSD(T)": 3.33}, {"member": "e⁻ + Zr(NEtMe)2 → Zr(NEtMe) + NEtMe⁻ (X = NEtMe, ethylmethylamido)", "note": "The methods disagree on the spin of Zr(NEtMe)2: the triplet is lower in r²SCAN-D4, by up to 0.03 eV. The relaxed Zr(NEtMe)2 is taken as the singlet in every method. The methods disagree on the spin of Zr(NEtMe): the quartet is lower in PBE0-D3(BJ) and r²SCAN-D4, by up to 0.09 eV. The relaxed Zr(NEtMe) is taken as the doublet in every method. Its own record has more doubts.", "ωB97M-V": 3.21, "PBE0-D3(BJ)": 3.39, "r²SCAN-D4": 3.34, "B2GP-PLYP-D3(BJ)": 3.32}, {"member": "e⁻ + Zr(NEt2)2 → Zr(NEt2) + NEt2⁻ (X = NEt2, diethylamido)", "note": "The methods disagree on the spin of Zr(NEt2)2: the triplet is lower in r²SCAN-D4, by up to 0.04 eV. The relaxed Zr(NEt2)2 is taken as the singlet in every method. The methods disagree on the spin of Zr(NEt2): the quartet is lower in PBE0-D3(BJ) and r²SCAN-D4, by up to 0.11 eV. The relaxed Zr(NEt2) is taken as the doublet in every method. Its own record has more doubts.", "ωB97M-V": 3.12, "PBE0-D3(BJ)": 3.3, "r²SCAN-D4": 3.24, "B2GP-PLYP-D3(BJ)": 3.24}, {"member": "e⁻ + Zr(OH)2 → Zr(OH) + OH⁻ (X = OH, hydroxo)", "note": "The methods disagree on the spin of Zr(OH)2: the singlet is lower in ωB97M-V, by up to 0.05 eV. The relaxed Zr(OH)2 is taken as the triplet in every method. In the reference determinant of B2GP-PLYP-D3(BJ), Zr(OH) is a mixture of spins (⟨S²⟩ is 0.98, against 0.75 for a pure doublet), which makes B2GP-PLYP-D3(BJ) less sure.", "ωB97M-V": 3.62, "PBE0-D3(BJ)": 3.92, "r²SCAN-D4": 3.92, "B2GP-PLYP-D3(BJ)": 3.74, "CCSD(T)": 3.54}, {"member": "e⁻ + Zr(OMe)2 → Zr(OMe) + OCH3⁻ (X = OMe, methoxo)", "note": "The methods disagree on the spin of Zr(OMe)2: the triplet is lower in PBE0-D3(BJ) and r²SCAN-D4, by up to 0.05 eV. The relaxed Zr(OMe)2 is taken as the singlet in every method. In ωB97M-V, Zr(OMe)2 is a mixture of spins (⟨S²⟩ is 0.52, against 0.00 for a pure singlet), and no energy is corrected for that. Its own record has more doubts.", "ωB97M-V": 3.39, "PBE0-D3(BJ)": 3.5, "r²SCAN-D4": 3.49, "B2GP-PLYP-D3(BJ)": 3.48, "CCSD(T)": 3.38}, {"member": "e⁻ + Zr(OEt)2 → Zr(OEt) + OEt⁻ (X = OEt, ethoxo)", "note": "The methods disagree on the spin of Zr(OEt)2: the triplet is lower in r²SCAN-D4, by up to 0.03 eV. The relaxed Zr(OEt)2 is taken as the singlet in every method. In ωB97M-V, Zr(OEt)2 is a mixture of spins (⟨S²⟩ is 0.48, against 0.00 for a pure singlet), and no energy is corrected for that. Its own record has more doubts.", "ωB97M-V": 3.28, "PBE0-D3(BJ)": 3.4, "r²SCAN-D4": 3.35, "B2GP-PLYP-D3(BJ)": 3.35, "CCSD(T)": 3.28}, {"member": "e⁻ + Zr(OiPr)2 → Zr(OiPr) + OiPr⁻ (X = OiPr, isopropoxo)", "note": "The methods disagree on the spin of Zr(OiPr)2: the triplet is lower in r²SCAN-D4, by up to 0.02 eV. The relaxed Zr(OiPr)2 is taken as the singlet in every method. In ωB97M-V, Zr(OiPr)2 is a mixture of spins (⟨S²⟩ is 0.46, against 0.00 for a pure singlet), and no energy is corrected for that. Its own record has more doubts.", "ωB97M-V": 3.22, "PBE0-D3(BJ)": 3.34, "r²SCAN-D4": 3.28, "B2GP-PLYP-D3(BJ)": 3.29}, {"member": "e⁻ + Zr(OtBu)2 → Zr(OtBu) + OtBu⁻ (X = OtBu, tert-butoxo)", "note": "In ωB97M-V, Zr(OtBu)2 is a mixture of spins (⟨S²⟩ is 0.44, against 0.00 for a pure singlet), and no energy is corrected for that. In the reference determinant of B2GP-PLYP-D3(BJ), Zr(OtBu) is a mixture of spins (⟨S²⟩ is 0.94, against 0.75 for a pure doublet), which makes B2GP-PLYP-D3(BJ) less sure.", "ωB97M-V": 3.23, "PBE0-D3(BJ)": 3.37, "r²SCAN-D4": 3.29, "B2GP-PLYP-D3(BJ)": 3.32}, {"member": "e⁻ + Zr(SH)2 → Zr(SH) + SH⁻ (X = SH, sulfanyl)", "note": "The singlet of Zr(SH)2 lies too close to its triplet to be sure of its spin. The doublet of Zr(SH) lies too close to its quartet to be sure of its spin.", "ωB97M-V": 1.83, "PBE0-D3(BJ)": 1.84, "r²SCAN-D4": 1.8, "B2GP-PLYP-D3(BJ)": 2.02, "CCSD(T)": 1.95}], "agreement": {"margin": 0.05, "all methods": {"on_each_member's_sign": {"agree": 17, "disagree": 0}, "on_each_pair's_order": {"agree": 112, "disagree": 8, "too_close_to_tell": 16}}, "PBE0-D3(BJ) against ωB97M-V": {"on_each_member's_sign": {"agree": 17, "disagree": 0}, "on_each_pair's_order": {"agree": 118, "disagree": 4, "too_close_to_tell": 14}, "mean_difference": 0.0841, "mean_absolute_difference_as_percent_of_the_mean_size": 4.7, "mean_absolute_difference_in_changes_between_members_as_percent_of_their_mean_size": 18.0}, "r²SCAN-D4 against ωB97M-V": {"on_each_member's_sign": {"agree": 17, "disagree": 0}, "on_each_pair's_order": {"agree": 118, "disagree": 5, "too_close_to_tell": 13}, "mean_difference": 0.0318, "mean_absolute_difference_as_percent_of_the_mean_size": 4.6, "mean_absolute_difference_in_changes_between_members_as_percent_of_their_mean_size": 19.7}, "B2GP-PLYP-D3(BJ) against ωB97M-V": {"on_each_member's_sign": {"agree": 17, "disagree": 0}, "on_each_pair's_order": {"agree": 120, "disagree": 0, "too_close_to_tell": 16}, "mean_difference": 0.138, "mean_absolute_difference_as_percent_of_the_mean_size": 5.0, "mean_absolute_difference_in_changes_between_members_as_percent_of_their_mean_size": 8.0}, "CCSD(T) against ωB97M-V": {"on_each_member's_sign": {"agree": 11, "disagree": 0}, "on_each_pair's_order": {"agree": 51, "disagree": 0, "too_close_to_tell": 4}, "mean_difference": 0.0355, "mean_absolute_difference_as_percent_of_the_mean_size": 3.3, "mean_absolute_difference_in_changes_between_members_as_percent_of_their_mean_size": 10.1}}}, {"quantity": "the threshold at 0 K of dissociative ionisation, in eV", "methods_and_checks": ["A threshold is the least energy that an electron has to bring for the parts at rest, with no barrier or resonance calculated, and a negative one means that the step gives out energy. Single points in PySCF, in a triple-zeta basis with diffuse functions (quadruple zeta for CCSD(T)), on ωB97X-D3(BJ) structures, with a shared spin–orbit shift and, unless the value is vertical, zero-point energy. A member may never have been made. Each ion has the lowest form that any start reached. Other isomers weren't searched for, and may lie lower. The check that follows covers only the members that are marked as within it. On 16 measured thresholds of dissociative ionisation (of halomethanes, three hydrides and three carbonyls), ωB97M-V is off by a mean of 0.25 eV (2.1%), which passes the limit of 3% that was set beforehand, as do its trends."], "members": [{"member": "e⁻ + ZrCp2 → ZrCp⁺ + Cp + 2 e⁻ (X = Cp)", "ωB97M-V": 10.27, "PBE0-D3(BJ)": 10.2, "r²SCAN-D4": 10.11, "B2GP-PLYP-D3(BJ)": 10.43}, {"member": "e⁻ + Zr(MeCp)2 → Zr(MeCp)⁺ + MeCp + 2 e⁻ (X = MeCp, methylcyclopentadienyl)", "ωB97M-V": 10.12, "PBE0-D3(BJ)": 10.01, "r²SCAN-D4": 9.87, "B2GP-PLYP-D3(BJ)": 10.28}, {"member": "e⁻ + ZrH2 → ZrH⁺ + H + 2 e⁻ (X = H)", "ωB97M-V": 9.47, "PBE0-D3(BJ)": 9.52, "r²SCAN-D4": 9.67, "B2GP-PLYP-D3(BJ)": 9.5, "CCSD(T)": 9.63}, {"member": "e⁻ + ZrMe2 → ZrMe⁺ + CH3 + 2 e⁻ (X = Me)", "note": "The singlet of ZrMe2 lies too close to its triplet to be sure of its spin.", "ωB97M-V": 9.12, "PBE0-D3(BJ)": 9.16, "r²SCAN-D4": 9.09, "B2GP-PLYP-D3(BJ)": 9.06, "CCSD(T)": 9.12}, {"member": "e⁻ + ZrCl2 → ZrCl⁺ + Cl + 2 e⁻ (X = Cl)", "ωB97M-V": 11.88, "PBE0-D3(BJ)": 11.89, "r²SCAN-D4": 11.95, "B2GP-PLYP-D3(BJ)": 11.9, "CCSD(T)": 11.92}, {"member": "e⁻ + ZrBr2 → ZrBr⁺ + Br + 2 e⁻ (X = Br)", "ωB97M-V": 11.11, "PBE0-D3(BJ)": 11.19, "r²SCAN-D4": 11.26, "B2GP-PLYP-D3(BJ)": 11.23, "CCSD(T)": 11.23}, {"member": "e⁻ + ZrI2 → ZrI⁺ + I + 2 e⁻ (X = I)", "ωB97M-V": 10.25, "PBE0-D3(BJ)": 10.34, "r²SCAN-D4": 10.36, "B2GP-PLYP-D3(BJ)": 10.39, "CCSD(T)": 10.33}, {"member": "e⁻ + Zr(NH2)2 → Zr(NH2)⁺ + NH2 + 2 e⁻ (X = NH2, amido)", "note": "The methods disagree on the spin of Zr(NH2)2: the triplet is lower in PBE0-D3(BJ) and r²SCAN-D4, by up to 0.05 eV. The relaxed Zr(NH2)2 is taken as the singlet in every method. In ωB97M-V, Zr(NH2)2 is a mixture of spins (⟨S²⟩ is 0.58, against 0.00 for a pure singlet), and no energy is corrected for that.", "ωB97M-V": 10.31, "PBE0-D3(BJ)": 10.21, "r²SCAN-D4": 10.15, "B2GP-PLYP-D3(BJ)": 10.27, "CCSD(T)": 10.43}, {"member": "e⁻ + Zr(NMe2)2 → Zr(NMe2)⁺ (rearranged) + NMe2 + 2 e⁻ (X = NMe2, dimethylamido)", "note": "Zr(NMe2)⁺ has 1 new Zr–C contact at a bonding distance (2.59 Å) and 1 new Zr–H contact at a bonding distance (2.32 Å). So this value isn't comparable with an intact ion's. The methods disagree on the spin of Zr(NMe2)2: the triplet is lower in r²SCAN-D4, by up to 0.03 eV. The relaxed Zr(NMe2)2 is taken as the singlet in every method. In ωB97M-V, Zr(NMe2)2 is a mixture of spins (⟨S²⟩ is 0.52, against 0.00 for a pure singlet), and no energy is corrected for that.", "ωB97M-V": 9.49, "PBE0-D3(BJ)": 9.36, "r²SCAN-D4": 9.32, "B2GP-PLYP-D3(BJ)": 9.52, "CCSD(T)": 9.71}, {"member": "e⁻ + Zr(NEtMe)2 → Zr(NEtMe)⁺ (rearranged) + NEtMe + 2 e⁻ (X = NEtMe, ethylmethylamido)", "note": "Zr(NEtMe)⁺ has 1 new Zr–C contact at a bonding distance (2.57 Å) and 1 new Zr–H contact at a bonding distance (2.24 Å). So this value isn't comparable with an intact ion's. The methods disagree on the spin of Zr(NEtMe)2: the triplet is lower in r²SCAN-D4, by up to 0.03 eV. The relaxed Zr(NEtMe)2 is taken as the singlet in every method. In ωB97M-V, Zr(NEtMe)2 is a mixture of spins (⟨S²⟩ is 0.55, against 0.00 for a pure singlet), and no energy is corrected for that.", "ωB97M-V": 9.43, "PBE0-D3(BJ)": 9.27, "r²SCAN-D4": 9.23, "B2GP-PLYP-D3(BJ)": 9.44}, {"member": "e⁻ + Zr(NEt2)2 → Zr(NEt2)⁺ (rearranged) + NEt2 + 2 e⁻ (X = NEt2, diethylamido)", "note": "Zr(NEt2)⁺ has 1 new Zr–C contact at a bonding distance (2.59 Å) and 1 new Zr–H contact at a bonding distance (2.26 Å). So this value isn't comparable with an intact ion's. The methods disagree on the spin of Zr(NEt2)2: the triplet is lower in r²SCAN-D4, by up to 0.04 eV. The relaxed Zr(NEt2)2 is taken as the singlet in every method. In ωB97M-V, Zr(NEt2)2 is a mixture of spins (⟨S²⟩ is 0.55, against 0.00 for a pure singlet), and no energy is corrected for that.", "ωB97M-V": 9.35, "PBE0-D3(BJ)": 9.17, "r²SCAN-D4": 9.12, "B2GP-PLYP-D3(BJ)": 9.36}, {"member": "e⁻ + Zr(OH)2 → Zr(OH)⁺ + OH + 2 e⁻ (X = OH, hydroxo)", "note": "The methods disagree on the spin of Zr(OH)2: the singlet is lower in ωB97M-V, by up to 0.05 eV. The relaxed Zr(OH)2 is taken as the triplet in every method.", "ωB97M-V": 11.53, "PBE0-D3(BJ)": 11.49, "r²SCAN-D4": 11.53, "B2GP-PLYP-D3(BJ)": 11.6, "CCSD(T)": 11.67}, {"member": "e⁻ + Zr(OMe)2 → Zr(OMe)⁺ + OCH3 + 2 e⁻ (X = OMe, methoxo)", "note": "The methods disagree on the spin of Zr(OMe)2: the triplet is lower in PBE0-D3(BJ) and r²SCAN-D4, by up to 0.05 eV. The relaxed Zr(OMe)2 is taken as the singlet in every method. In ωB97M-V, Zr(OMe)2 is a mixture of spins (⟨S²⟩ is 0.52, against 0.00 for a pure singlet), and no energy is corrected for that.", "ωB97M-V": 10.86, "PBE0-D3(BJ)": 10.65, "r²SCAN-D4": 10.63, "B2GP-PLYP-D3(BJ)": 10.87, "CCSD(T)": 11.05}, {"member": "e⁻ + Zr(OEt)2 → Zr(OEt)⁺ + OEt + 2 e⁻ (X = OEt, ethoxo)", "note": "The methods disagree on the spin of Zr(OEt)2: the triplet is lower in r²SCAN-D4, by up to 0.03 eV. The relaxed Zr(OEt)2 is taken as the singlet in every method. In ωB97M-V, Zr(OEt)2 is a mixture of spins (⟨S²⟩ is 0.48, against 0.00 for a pure singlet), and no energy is corrected for that. Its own record has more doubts.", "ωB97M-V": 10.77, "PBE0-D3(BJ)": 10.55, "r²SCAN-D4": 10.52, "B2GP-PLYP-D3(BJ)": 10.78, "CCSD(T)": 11.0}, {"member": "e⁻ + Zr(OiPr)2 → Zr(OiPr)⁺ + OiPr + 2 e⁻ (X = OiPr, isopropoxo)", "note": "The methods disagree on the spin of Zr(OiPr)2: the triplet is lower in r²SCAN-D4, by up to 0.02 eV. The relaxed Zr(OiPr)2 is taken as the singlet in every method. In ωB97M-V, Zr(OiPr)2 is a mixture of spins (⟨S²⟩ is 0.46, against 0.00 for a pure singlet), and no energy is corrected for that.", "ωB97M-V": 10.84, "PBE0-D3(BJ)": 10.61, "r²SCAN-D4": 10.56, "B2GP-PLYP-D3(BJ)": 10.83}, {"member": "e⁻ + Zr(OtBu)2 → Zr(OtBu)⁺ + OtBu + 2 e⁻ (X = OtBu, tert-butoxo)", "note": "In ωB97M-V, Zr(OtBu)2 is a mixture of spins (⟨S²⟩ is 0.44, against 0.00 for a pure singlet), and no energy is corrected for that.", "ωB97M-V": 10.86, "PBE0-D3(BJ)": 10.61, "r²SCAN-D4": 10.56, "B2GP-PLYP-D3(BJ)": 10.86}, {"member": "e⁻ + Zr(SH)2 → Zr(SH)⁺ + SH + 2 e⁻ (X = SH, sulfanyl)", "note": "The singlet of Zr(SH)2 lies too close to its triplet to be sure of its spin.", "ωB97M-V": 10.4, "PBE0-D3(BJ)": 10.48, "r²SCAN-D4": 10.49, "B2GP-PLYP-D3(BJ)": 10.48, "CCSD(T)": 10.51}], "agreement": {"margin": 0.05, "all methods": {"on_each_member's_sign": {"agree": 17, "disagree": 0}, "on_each_pair's_order": {"agree": 121, "disagree": 2, "too_close_to_tell": 13}}, "PBE0-D3(BJ) against ωB97M-V": {"on_each_member's_sign": {"agree": 17, "disagree": 0}, "on_each_pair's_order": {"agree": 127, "disagree": 1, "too_close_to_tell": 8}, "mean_difference": -0.0794, "mean_absolute_difference_as_percent_of_the_mean_size": 1.2, "mean_absolute_difference_in_changes_between_members_as_percent_of_their_mean_size": 15.2}, "r²SCAN-D4 against ωB97M-V": {"on_each_member's_sign": {"agree": 17, "disagree": 0}, "on_each_pair's_order": {"agree": 124, "disagree": 1, "too_close_to_tell": 11}, "mean_difference": -0.0965, "mean_absolute_difference_as_percent_of_the_mean_size": 1.6, "mean_absolute_difference_in_changes_between_members_as_percent_of_their_mean_size": 20.8}, "B2GP-PLYP-D3(BJ) against ωB97M-V": {"on_each_member's_sign": {"agree": 17, "disagree": 0}, "on_each_pair's_order": {"agree": 125, "disagree": 1, "too_close_to_tell": 10}, "mean_difference": 0.0435, "mean_absolute_difference_as_percent_of_the_mean_size": 0.5, "mean_absolute_difference_in_changes_between_members_as_percent_of_their_mean_size": 8.2}, "CCSD(T) against ωB97M-V": {"on_each_member's_sign": {"agree": 11, "disagree": 0}, "on_each_pair's_order": {"agree": 53, "disagree": 0, "too_close_to_tell": 2}, "mean_difference": 0.128, "mean_absolute_difference_as_percent_of_the_mean_size": 1.2, "mean_absolute_difference_in_changes_between_members_as_percent_of_their_mean_size": 8.1}}}, {"quantity": "the threshold at 0 K of dissociative attachment, with the electron on what remains, in eV", "methods_and_checks": ["A threshold is the least energy that an electron has to bring for the parts at rest, with no barrier or resonance calculated, and a negative one means that the step gives out energy. Single points in PySCF, in a triple-zeta basis with diffuse functions (quadruple zeta for CCSD(T)), on ωB97X-D3(BJ) structures, with a shared spin–orbit shift and, unless the value is vertical, zero-point energy. A member may never have been made. Each ion has the lowest form that any start reached. Other isomers weren't searched for, and may lie lower. Thresholds of attachment aren't checked against measurements."], "members": [{"member": "e⁻ + ZrCp2 → ZrCp⁻ + Cp (X = Cp)", "note": "In ωB97M-V, ZrCp⁻ is a mixture of spins (⟨S²⟩ is 2.20, against 2.00 for a pure triplet), and no energy is corrected for that.", "ωB97M-V": 4.28, "PBE0-D3(BJ)": 4.11, "r²SCAN-D4": 3.97, "B2GP-PLYP-D3(BJ)": 4.43}, {"member": "e⁻ + Zr(MeCp)2 → Zr(MeCp)⁻ + MeCp (X = MeCp, methylcyclopentadienyl)", "note": "In ωB97M-V, Zr(MeCp)⁻ is a mixture of spins (⟨S²⟩ is 2.19, against 2.00 for a pure triplet), and no energy is corrected for that.", "ωB97M-V": 4.23, "PBE0-D3(BJ)": 4.04, "r²SCAN-D4": 3.86, "B2GP-PLYP-D3(BJ)": 4.39}, {"member": "e⁻ + ZrH2 → ZrH⁻ + H (X = H)", "note": "In the reference determinant of B2GP-PLYP-D3(BJ), ZrH⁻ is a mixture of spins (⟨S²⟩ is 2.27, against 2.00 for a pure triplet), which makes B2GP-PLYP-D3(BJ) less sure.", "ωB97M-V": 2.3, "PBE0-D3(BJ)": 2.25, "r²SCAN-D4": 2.26, "B2GP-PLYP-D3(BJ)": 2.3, "CCSD(T)": 2.13}, {"member": "e⁻ + ZrMe2 → ZrMe⁻ + CH3 (X = Me)", "note": "The singlet of ZrMe2 lies too close to its triplet to be sure of its spin. In the reference determinant of B2GP-PLYP-D3(BJ), ZrMe⁻ is a mixture of spins (⟨S²⟩ is 2.21, against 2.00 for a pure triplet), which makes B2GP-PLYP-D3(BJ) less sure.", "ωB97M-V": 2.3, "PBE0-D3(BJ)": 2.38, "r²SCAN-D4": 2.25, "B2GP-PLYP-D3(BJ)": 2.37, "CCSD(T)": 2.15}, {"member": "e⁻ + ZrCl2 → ZrCl⁻ + Cl (X = Cl)", "note": "In the reference determinant of B2GP-PLYP-D3(BJ), ZrCl⁻ is a mixture of spins (⟨S²⟩ is 2.22, against 2.00 for a pure triplet), which makes B2GP-PLYP-D3(BJ) less sure.", "ωB97M-V": 4.23, "PBE0-D3(BJ)": 4.32, "r²SCAN-D4": 4.39, "B2GP-PLYP-D3(BJ)": 4.37, "CCSD(T)": 4.15}, {"member": "e⁻ + ZrBr2 → ZrBr⁻ + Br (X = Br)", "note": "In the reference determinant of B2GP-PLYP-D3(BJ), ZrBr⁻ is a mixture of spins (⟨S²⟩ is 2.22, against 2.00 for a pure triplet), which makes B2GP-PLYP-D3(BJ) less sure.", "ωB97M-V": 3.43, "PBE0-D3(BJ)": 3.63, "r²SCAN-D4": 3.71, "B2GP-PLYP-D3(BJ)": 3.68, "CCSD(T)": 3.43}, {"member": "e⁻ + ZrI2 → ZrI⁻ + I (X = I)", "note": "In the reference determinant of B2GP-PLYP-D3(BJ), ZrI⁻ is a mixture of spins (⟨S²⟩ is 2.24, against 2.00 for a pure triplet), which makes B2GP-PLYP-D3(BJ) less sure.", "ωB97M-V": 2.54, "PBE0-D3(BJ)": 2.79, "r²SCAN-D4": 2.81, "B2GP-PLYP-D3(BJ)": 2.87, "CCSD(T)": 2.55}, {"member": "e⁻ + Zr(NH2)2 → Zr(NH2)⁻ + NH2 (X = NH2, amido)", "note": "The methods disagree on the spin of Zr(NH2)2: the triplet is lower in PBE0-D3(BJ) and r²SCAN-D4, by up to 0.05 eV. The relaxed Zr(NH2)2 is taken as the singlet in every method. In ωB97M-V, Zr(NH2)2 is a mixture of spins (⟨S²⟩ is 0.58, against 0.00 for a pure singlet), and no energy is corrected for that. Its own record has more doubts.", "ωB97M-V": 3.81, "PBE0-D3(BJ)": 3.75, "r²SCAN-D4": 3.7, "B2GP-PLYP-D3(BJ)": 3.87, "CCSD(T)": 3.75}, {"member": "e⁻ + Zr(NMe2)2 → Zr(NMe2)⁻ + NMe2 (X = NMe2, dimethylamido)", "note": "The methods disagree on the spin of Zr(NMe2)2: the triplet is lower in r²SCAN-D4, by up to 0.03 eV. The relaxed Zr(NMe2)2 is taken as the singlet in every method. In ωB97M-V, Zr(NMe2)2 is a mixture of spins (⟨S²⟩ is 0.52, against 0.00 for a pure singlet), and no energy is corrected for that. Its own record has more doubts.", "ωB97M-V": 3.33, "PBE0-D3(BJ)": 3.3, "r²SCAN-D4": 3.25, "B2GP-PLYP-D3(BJ)": 3.53, "CCSD(T)": 3.42}, {"member": "e⁻ + Zr(NEtMe)2 → Zr(NEtMe)⁻ + NEtMe (X = NEtMe, ethylmethylamido)", "note": "The methods disagree on the spin of Zr(NEtMe)2: the triplet is lower in r²SCAN-D4, by up to 0.03 eV. The relaxed Zr(NEtMe)2 is taken as the singlet in every method. In ωB97M-V, Zr(NEtMe)2 is a mixture of spins (⟨S²⟩ is 0.55, against 0.00 for a pure singlet), and no energy is corrected for that. Its own record has more doubts.", "ωB97M-V": 3.34, "PBE0-D3(BJ)": 3.32, "r²SCAN-D4": 3.23, "B2GP-PLYP-D3(BJ)": 3.56}, {"member": "e⁻ + Zr(NEt2)2 → Zr(NEt2)⁻ + NEt2 (X = NEt2, diethylamido)", "note": "The methods disagree on the spin of Zr(NEt2)2: the triplet is lower in r²SCAN-D4, by up to 0.04 eV. The relaxed Zr(NEt2)2 is taken as the singlet in every method. In ωB97M-V, Zr(NEt2)2 is a mixture of spins (⟨S²⟩ is 0.55, against 0.00 for a pure singlet), and no energy is corrected for that. Its own record has more doubts.", "ωB97M-V": 3.34, "PBE0-D3(BJ)": 3.32, "r²SCAN-D4": 3.22, "B2GP-PLYP-D3(BJ)": 3.58}, {"member": "e⁻ + Zr(OH)2 → Zr(OH)⁻ + OH (X = OH, hydroxo)", "note": "The methods disagree on the spin of Zr(OH)2: the singlet is lower in ωB97M-V, by up to 0.05 eV. The relaxed Zr(OH)2 is taken as the triplet in every method. In the reference determinant of B2GP-PLYP-D3(BJ), Zr(OH)⁻ is a mixture of spins (⟨S²⟩ is 2.21, against 2.00 for a pure triplet), which makes B2GP-PLYP-D3(BJ) less sure.", "ωB97M-V": 4.88, "PBE0-D3(BJ)": 4.86, "r²SCAN-D4": 4.92, "B2GP-PLYP-D3(BJ)": 5.1, "CCSD(T)": 4.89}, {"member": "e⁻ + Zr(OMe)2 → Zr(OMe)⁻ + OCH3 (X = OMe, methoxo)", "note": "The methods disagree on the spin of Zr(OMe)2: the triplet is lower in PBE0-D3(BJ) and r²SCAN-D4, by up to 0.05 eV. The relaxed Zr(OMe)2 is taken as the singlet in every method. In ωB97M-V, Zr(OMe)2 is a mixture of spins (⟨S²⟩ is 0.52, against 0.00 for a pure singlet), and no energy is corrected for that. Its own record has more doubts.", "ωB97M-V": 4.51, "PBE0-D3(BJ)": 4.35, "r²SCAN-D4": 4.37, "B2GP-PLYP-D3(BJ)": 4.75, "CCSD(T)": 4.59}, {"member": "e⁻ + Zr(OEt)2 → Zr(OEt)⁻ + OEt (X = OEt, ethoxo)", "note": "The methods disagree on the spin of Zr(OEt)2: the triplet is lower in r²SCAN-D4, by up to 0.03 eV. The relaxed Zr(OEt)2 is taken as the singlet in every method. In ωB97M-V, Zr(OEt)2 is a mixture of spins (⟨S²⟩ is 0.48, against 0.00 for a pure singlet), and no energy is corrected for that. Its own record has more doubts.", "ωB97M-V": 4.49, "PBE0-D3(BJ)": 4.33, "r²SCAN-D4": 4.34, "B2GP-PLYP-D3(BJ)": 4.74, "CCSD(T)": 4.61}, {"member": "e⁻ + Zr(OiPr)2 → Zr(OiPr)⁻ + OiPr (X = OiPr, isopropoxo)", "note": "The methods disagree on the spin of Zr(OiPr)2: the triplet is lower in r²SCAN-D4, by up to 0.02 eV. The relaxed Zr(OiPr)2 is taken as the singlet in every method. In ωB97M-V, Zr(OiPr)2 is a mixture of spins (⟨S²⟩ is 0.46, against 0.00 for a pure singlet), and no energy is corrected for that. Its own record has more doubts.", "ωB97M-V": 4.61, "PBE0-D3(BJ)": 4.45, "r²SCAN-D4": 4.44, "B2GP-PLYP-D3(BJ)": 4.85}, {"member": "e⁻ + Zr(OtBu)2 → Zr(OtBu)⁻ + OtBu (X = OtBu, tert-butoxo)", "note": "In ωB97M-V, Zr(OtBu)2 is a mixture of spins (⟨S²⟩ is 0.44, against 0.00 for a pure singlet), and no energy is corrected for that. In the reference determinant of B2GP-PLYP-D3(BJ), Zr(OtBu)⁻ is a mixture of spins (⟨S²⟩ is 2.30, against 2.00 for a pure triplet), which makes B2GP-PLYP-D3(BJ) less sure.", "ωB97M-V": 4.67, "PBE0-D3(BJ)": 4.51, "r²SCAN-D4": 4.49, "B2GP-PLYP-D3(BJ)": 4.93}, {"member": "e⁻ + Zr(SH)2 → Zr(SH)⁻ (rearranged) + SH (X = SH, sulfanyl)", "note": "Zr(SH)⁻ has 1 stretched or broken S–H bond (3.54 Å) and 1 new Zr–H contact at a bonding distance (1.92 Å). So this value isn't comparable with an intact ion's. The singlet of Zr(SH)2 lies too close to its triplet to be sure of its spin. In ωB97M-V, Zr(SH)⁻ is a mixture of spins (⟨S²⟩ is 0.47, against 0.00 for a pure singlet), and no energy is corrected for that.", "ωB97M-V": 1.43, "PBE0-D3(BJ)": 1.53, "r²SCAN-D4": 1.46, "B2GP-PLYP-D3(BJ)": 1.44, "CCSD(T)": 1.19}], "agreement": {"margin": 0.05, "all methods": {"on_each_member's_sign": {"agree": 17, "disagree": 0}, "on_each_pair's_order": {"agree": 122, "disagree": 1, "too_close_to_tell": 13}}, "PBE0-D3(BJ) against ωB97M-V": {"on_each_member's_sign": {"agree": 17, "disagree": 0}, "on_each_pair's_order": {"agree": 126, "disagree": 0, "too_close_to_tell": 10}, "mean_difference": -0.0282, "mean_absolute_difference_as_percent_of_the_mean_size": 3.1, "mean_absolute_difference_in_changes_between_members_as_percent_of_their_mean_size": 13.4}, "r²SCAN-D4 against ωB97M-V": {"on_each_member's_sign": {"agree": 17, "disagree": 0}, "on_each_pair's_order": {"agree": 123, "disagree": 0, "too_close_to_tell": 13}, "mean_difference": -0.0618, "mean_absolute_difference_as_percent_of_the_mean_size": 4.2, "mean_absolute_difference_in_changes_between_members_as_percent_of_their_mean_size": 17.4}, "B2GP-PLYP-D3(BJ) against ωB97M-V": {"on_each_member's_sign": {"agree": 17, "disagree": 0}, "on_each_pair's_order": {"agree": 128, "disagree": 0, "too_close_to_tell": 8}, "mean_difference": 0.179, "mean_absolute_difference_as_percent_of_the_mean_size": 4.9, "mean_absolute_difference_in_changes_between_members_as_percent_of_their_mean_size": 9.3}, "CCSD(T) against ωB97M-V": {"on_each_member's_sign": {"agree": 11, "disagree": 0}, "on_each_pair's_order": {"agree": 52, "disagree": 0, "too_close_to_tell": 3}, "mean_difference": -0.0355, "mean_absolute_difference_as_percent_of_the_mean_size": 2.7, "mean_absolute_difference_in_changes_between_members_as_percent_of_their_mean_size": 10.4}}}]}